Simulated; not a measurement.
{"property": "capture of carriers at a defect's level", "host": "monoclinic HfO₂", "formula": "HfO2", "space_group": "P2_1/c", "defect": "Sr on a site of Hf next to W on a site of Hf", "symbol": "Sr_Hf–W_Hf", "level": "(-2/-3)", "series": ["Capture at the levels of Sr_Hf–W_Hf in monoclinic HfO₂", "Capture at the (-2/-3) level of Sr_Hf in monoclinic HfO₂, alone and with a neighbouring defect", "Capture at the (-2/-3) level of W_Hf in monoclinic HfO₂, alone and with a neighbouring defect"], "method": "Every value is calculated by DFT, and not measured, in our plane-wave PAW DFT code. Each is under its method's name: the screened hybrid HSE06; DD-r²SCAN, which is r²SCAN with a share of 1/ε∞ = 0.22 of unscreened exact exchange; the middle-range hybrid HISS; or plain r²SCAN, whose gap is too narrow. The cell has 144 sites, on r²SCAN's lattice, with one mean-value k-point and smooth cutoffs centred on 510 eV (HSE06 and HISS) and 540 eV (DD-r²SCAN and r²SCAN). Each charge's start came from a search of many sites, shapes and spins in r²SCAN and HSE06, on an earlier build. HSE06 relaxed those starts. To find two states that a downhill path joins, one charge's structure is then given the other charge and relaxed. Each method relaxed both states at those spins, and followed each along the line through the minima, with closed shells kept unpolarised. Lower electronic states were searched for at both minima's structures, and not at the other points. The points take a looser SCF tolerance than the default, which moved a test's energy by under 0.2 meV. Where the carrier leaves its orbital on the defect, the difference of the two curves is extended as a straight line. Levels have Kumagai and Oba's correction (Phys. Rev. B 89, 195205), and count from that method's own band edges. The ions beyond the cell are added, as a second vibration that a point charge displaces, to the relaxation energies, Huang–Rhys factors, light, barriers and cross-sections. Cross-sections follow Alkauskas, Yan and Van de Walle (Phys. Rev. B 90, 075202), on each method's anharmonic curves. All take HSE06's electron–phonon coupling with the bands within 26 meV of the edge, uncorrected for the cell's charge, and a point charge's Sommerfeld factor at HSE06's harmonic mean mass. That analysis is by our own code. There is no spin–orbit coupling, dispersion term, vibrational entropy or narrowing of the gap by vibrations.", "lab_check": {"result": "This kind missed most of the marks that were set before it was compared with measurements. Only its levels passed. The figures are HSE06's, mostly for Si, Ge and GaN, and no gate oxide or silicon nitride was checked.", "levels": "Passed in HSE06 and DD-r²SCAN, and missed in the other two. 55 of 57 were found, and missed by 0.13 eV on average (10% of the gap), and by up to 0.67. DD-r²SCAN's missed by 0.13, HISS's by 0.18 and r²SCAN's by 0.28. Differences within a host missed by 0.14 eV, which is 90% of their mean size, though those over 0.2 eV had the right sign in 93% of pairs. The only three in oxides (Ga₂O₃ and ZnO) were all about 0.4 eV too shallow (34 to 71% of their depth). HSE06's gaps of GaN and AlN are 8% too narrow, and the other hybrids' 5 to 16% too wide. Oxides' gaps may be further off.", "relaxation_energies": "Missed. 20 were too large by 0.17 eV on average (53% of the measured mean), as an offset and not a factor, and the other hybrids' were larger still. In GaN about 0.07 eV of that comes from how the measured ones are defined. Changes within a host were good to 28%, and those over 0.1 eV had the right sign in 96% of pairs. Ten phonon energies were 37% too low, largely as they leave out the ions beyond the cell.", "light": "Missed. All 16 energies were too low, by 0.45 eV on average (17%; DD-r²SCAN's missed by 12% and HISS's by 11%) and by up to 1.3 in ZnO, though changes over 0.2 eV within a host all had the right sign. Ten widths in GaN were within 11% on average, but their order was unreliable.", "cross_sections": "Missed badly. 30 of 44 got a value. The 16 that release under three times their relaxation energy were off by a median factor of 10, and by up to 10⁵. The other 14 were off by a median factor of about 6,000, and by up to 10¹⁰ or more, nearly all too low, as were all 7 at attractive centres.", "barriers": "Missed. The cross-sections' own had a value for only 11, which missed by 0.02 eV on average, or as much as their size. Of the 16 classical barriers on the curves, 8 were under 0.1 eV, and the rest were 0.12 to 2.3 eV. So a high barrier or a small cross-section here doesn't show that the real capture is slow."}, "known_error": "A random sample, of 69 levels of 25 defects, was repeated in HSE06 in a cell about twice as large, at one k-point. In gaps over 2 eV the levels moved by 0.3% of the gap on average, the relaxation energies by 1.5% of their mean and the barriers by 5% of theirs. In narrower gaps those were 1.3%, 7% and 27%, the last mostly in a few cases. Cross-sections typically moved under twofold, but at worst by over 10⁵ (in Ge). By the later, fuller set of those repeats, about one in nine distances between the minima, and one in seven Huang–Rhys factors, moved by 10% or more. Searching 26 crossings in all coordinates changed their barriers by about 20% of their mean, and lowered 5 by over 0.1 eV. In a small cell, VASP's HSE06 repeated 172 sums of the two relaxation energies to 0.3% of their mean in the wider gaps, and to 0.5% in the narrower. In one more it ended in another electronic state, and was 55% higher. A barrier that rests on an extended curve is rough. Searching 61 defects again, with three times the random moves, found a lower state at 7 of their 183 stable charges (4%).", "definitions": "Q is the mass-weighted distance along the straight line from the higher charge's minimum (x = 0) to the lower's (x = 1). A charge's relaxation energy is its energy at the other's structure above its own minimum. Its phonon energy is from the cell's curvature along Q about that minimum, and its Huang–Rhys factor counts the phonons in its relaxation. A barrier on the curves is the least classical energy at which the two states meet, with the carrier at its band's edge. Tunnelling or a crossing off the line can make a real activation energy far lower, and a repulsive centre's field adds to it. Marcus's is (released − λ)²/4λ, for the mean relaxation energy λ, where the two are within twofold. A capture is inverted if it releases more than the final charge's relaxation energy. Light's energies are vertical ones, between the level and that band's edge. They're given where they lie in the gap and both charges keep the carrier on the defect, and don't show that it glows. A width is at half height, for a Gaussian. It takes one vibration along the line for all those in the cell, and so is narrower than they would give wherever soft and stiff ones both take part. A cross-section is for direct capture by many phonons alone, into one final structure, and is the coefficient over √(3kT/m), with the density-of-states mass. It leaves out capture through excited or hydrogen-like states, other vibrations, Auger capture and light, so a real one can be far larger. The carrier is taken to be in its band, though many oxides trap holes by themselves. A host's atom between the sites, with an empty site beside it, has sometimes just swung aside by about 1 Å, with its bonds whole. A small v is a vacancy.", "notes_with_values_in_HSE06_unless_they_name_another_method": ["In this host HSE06 traps a hole with no defect, about 0.11 eV from its band's edge. So a defect binds one only by as much as its level is deeper than that.", "Some of these results are doubtful; see the notes after them."], "band_gap_eV": {"HSE06": 5.72, "DD-r²SCAN": 6.58, "HISS": 6.58, "r²SCAN": 4.59}, "level_above_valence_band_eV": {"HSE06": 5.56, "DD-r²SCAN": 5.95, "HISS": 6.17, "r²SCAN": 4.8}, "distance_between_the_minima_u½Å": {"HSE06": 4.1, "DD-r²SCAN": 4.0, "HISS": 3.9, "r²SCAN": 4.17}, "longest_move_of_an_atom_Å": {"HSE06": 0.38, "DD-r²SCAN": 0.36, "HISS": 0.36, "r²SCAN": 0.38}, "part_of_each_relaxation_energy_from_ions_beyond_the_cell_eV": 0.28, "states": [{"charge": -2, "net_spin_μB": 2, "structure_in_HSE06": "One Sr lies on a 7-fold site of Hf, with 7 O at 2.26 to 2.47 Å. One W lies on a 7-fold site of Hf, with 7 O at 1.95 to 2.23 Å. Those two atoms are 3.34 Å apart.", "relaxation_energy_eV": {"HSE06": 1.4, "DD-r²SCAN": 1.43, "HISS": 1.48, "r²SCAN": 1.31}, "phonon_energy_meV": {"HSE06": 30, "DD-r²SCAN": 30, "HISS": 32, "r²SCAN": 28}, "Huang_Rhys_factor": {"HSE06": 41.0, "DD-r²SCAN": 41.0, "HISS": 41.0, "r²SCAN": 39.0}}, {"charge": -3, "net_spin_μB": 3, "structure_in_HSE06": "One Sr lies on a 7-fold site of Hf, with 7 O at 2.27 to 2.51 Å. One W lies on a 7-fold site of Hf, with 6 O at 1.98 to 2.28 Å. Those two atoms are 3.27 Å apart.", "relaxation_is_a_rough_one_from_an_extended_curve_in": "HSE06, DD-r²SCAN and r²SCAN", "relaxation_energy_eV": {"HSE06": 1.19, "DD-r²SCAN": 1.28, "HISS": 1.31, "r²SCAN": 1.07}, "phonon_energy_meV": {"HSE06": 23, "DD-r²SCAN": 24, "HISS": 25, "r²SCAN": 21}, "Huang_Rhys_factor": {"HSE06": 43.0, "DD-r²SCAN": 45.0, "HISS": 45.0, "r²SCAN": 41.0}}], "electron_capture": {"reaction": "Sr_Hf–W_Hf(-2) + e⁻ → Sr_Hf–W_Hf(-3)", "centre": "repulsive", "energy_released_eV": {"HSE06": 0.16, "DD-r²SCAN": 0.63, "HISS": 0.41, "r²SCAN": -0.21}, "barrier_rests_on_an_extended_curve_in": "DD-r²SCAN", "Marcus's_barrier_eV": {"HSE06": 0.25, "DD-r²SCAN": 0.1, "HISS": 0.17, "r²SCAN": 0.41}, "absorbed_light_that_frees_the_carrier_eV": {"HSE06": 1.56, "DD-r²SCAN": 2.07, "HISS": 1.88, "r²SCAN": 1.09}, "doubts_on_the_cross_section": "The coupling along the line is very weak, as it is where symmetry forbids it, so other vibrations, or a band just past the edge, may carry the capture.", "direct_multiphonon_cross_section_at_300_K_cm²": {"HSE06": "under 1e-24", "DD-r²SCAN": 2.1e-22, "HISS": 4.3e-24, "r²SCAN": "under 1e-24"}, "in_HSE06": {"coupling_eV_per_u½Å": 0.0012, "coupling_taken_at": "Sr_Hf–W_Hf(-3)", "Sommerfeld_factor_at_300_K": 0.00016}}, "hole_capture": {"reaction": "Sr_Hf–W_Hf(-3) + h⁺ → Sr_Hf–W_Hf(-2)", "centre": "attractive", "energy_released_eV": {"HSE06": 5.56, "DD-r²SCAN": 5.95, "HISS": 6.17, "r²SCAN": 4.8}, "barrier_rests_on_an_extended_curve_in": "HSE06, DD-r²SCAN, HISS and r²SCAN", "barrier_on_the_curves_eV": {"HSE06": "over 2.5", "DD-r²SCAN": "over 2.5", "HISS": "over 2.5", "r²SCAN": "over 2.5"}, "Marcus's_barrier_eV": {"HSE06": "over 2.5", "DD-r²SCAN": "over 2.5", "HISS": "over 2.5", "r²SCAN": "over 2.5"}, "emitted_light_eV": {"HSE06": 4.16, "DD-r²SCAN": 4.51, "HISS": 4.69, "r²SCAN": 3.49}, "its_width_at_0_K_eV": {"HSE06": 0.49, "DD-r²SCAN": 0.5, "HISS": 0.51, "r²SCAN": 0.47}, "doubts_on_the_cross_section": "In HSE06 the capture releases over three times its relaxation energy, where one vibration gives far too little, and other routes usually take over. An attractive centre often captures much faster through its hydrogen-like states.", "direct_multiphonon_cross_section_at_300_K_cm²": {"HSE06": "under 1e-24", "DD-r²SCAN": "under 1e-24", "HISS": "under 1e-24", "r²SCAN": "under 1e-24"}, "in_HSE06": {"coupling_eV_per_u½Å": 0.042, "coupling_taken_at": "Sr_Hf–W_Hf(-3)", "Sommerfeld_factor_at_300_K": 45.0}}, "agreement_between_methods": {"the_level_lies": {"in the gap's upper half": "HSE06, DD-r²SCAN and HISS", "outside the gap": "r²SCAN"}, "the_lower_barrier_on_the_curves_is": {"the electron's": "HSE06, DD-r²SCAN, HISS and r²SCAN"}, "the_electron's_capture_is": {"not inverted": "HSE06, DD-r²SCAN, HISS and r²SCAN"}, "the_hole's_capture_is": {"inverted": "HSE06, DD-r²SCAN, HISS and r²SCAN"}, "range_of_λ_among_the_hybrids_as_percent_of_its_mean": 7}, "atoms_in_HSE06": {"orbital_that_takes_the_carrier": "By Löwdin's projections at x = 0.5 and one k-point, which can make like atoms differ, it has 66% on W1 (mostly d) and 6% on Hf2 (mostly d), and 2% on the half of the atoms that is furthest from the defect.", "bonds_and_near_distances_that_change_most_Å_from_-2_to_-3": ["O7–W1 2.233 → 2.823", "Hf1–O7 2.348 → 2.220", "O4–W1 2.163 → 2.282", "O6–W1 2.195 → 2.281", "O11–Sr1 2.429 → 2.515", "Sr1–O2 2.429 → 2.349"], "columns": "atom | place at x = 0, in Å from the defect's middle | move to x = 1, in Å | moments at x = 0 and 1, in μB | Bader charges likewise", "nearest_atoms": ["Sr1 | -1.24 0.17 -1.10 | 0.07 -0.03 0.00 | 0.01 0.02 | 1.59 1.59", "W1 | 1.24 -0.17 1.10 | -0.14 0.11 0.14 | 1.50 2.20 | 2.48 2.05", "O1 | 0.68 -0.93 -0.61 | 0.03 -0.13 0.12 | 0.05 0.07 | -1.30 -1.32", "O2 | -0.39 0.93 1.04 | -0.09 0.15 -0.11 | 0.06 0.09 | -1.29 -1.30", "O3 | 0.01 -1.67 1.83 | -0.07 0.05 0.08 | 0.06 0.06 | -1.32 -1.33", "O4 | 2.32 -1.17 2.69 | 0.09 -0.07 0.01 | 0.03 0.06 | -1.38 -1.41", "O5 | 1.85 1.32 2.55 | 0.01 0.04 0.05 | 0.04 0.07 | -1.38 -1.40", "O6 | 2.27 1.37 -0.07 | 0.02 0.02 0.01 | 0.03 0.04 | -1.39 -1.40", "O7 | 2.93 -1.28 0.15 | 0.23 -0.20 -0.22 | 0.03 0.04 | -1.38 -1.38", "O8 | -0.08 1.98 -1.84 | 0.03 -0.03 -0.03 | 0.00 0.00 | -1.34 -1.34", "O9 | -2.06 -1.36 -2.65 | 0.00 -0.01 0.00 | 0.00 0.00 | -1.40 -1.40", "O10 | -2.52 -1.43 0.19 | 0.01 0.00 0.00 | 0.00 0.00 | -1.39 -1.40", "O11 | -2.96 1.47 0.03 | -0.04 -0.01 -0.03 | 0.00 0.01 | -1.41 -1.41", "O12 | -2.50 1.40 -2.84 | 0.01 -0.01 0.00 | 0.00 0.00 | -1.41 -1.41", "Hf1 | 1.66 -2.36 -1.51 | 0.04 0.01 0.01 | 0.02 0.04 | 2.75 2.72", "Hf2 | -1.68 2.38 1.54 | -0.04 0.04 -0.01 | 0.02 0.06 | 2.74 2.71"]}, "curves_in_HSE06": {"columns": "x | Q in u½Å | the cell's energy in eV above its own minimum, of Sr_Hf–W_Hf(-2) | of Sr_Hf–W_Hf(-3). Brackets mark a point that the curve leaves out, as one charge's electrons are changing their state there or before it, and a dash one that wasn't obtained.", "points": ["-0.88 | -3.60 | 2.669 | (3.270)", "-0.70 | -2.88 | 1.459 | (2.070)", "-0.51 | -2.08 | 0.649 | (1.272)", "-0.31 | -1.29 | 0.215 | (0.850)", "0.00 | 0.00 | 0.000 | (0.653)", "0.25 | 1.03 | 0.096 | 0.522", "0.50 | 2.05 | 0.338 | 0.249", "0.75 | 3.08 | 0.685 | 0.064", "1.00 | 4.10 | 1.117 | 0.000", "1.37 | 5.62 | 1.882 | 0.147", "1.74 | 7.16 | (2.776) | 0.600", "2.14 | 8.77 | – | 1.399", "2.55 | 10.47 | – | 2.601"]}, "host_crystal": {"primitive_cell_Å": ["5.1136 0.0000 -0.0068", "0.0000 5.1816 0.0000", "-0.8647 0.0000 5.2237"], "supercell_matrix": [[-1, 2, -1], [1, 2, 1], [2, -1, -1]], "nearest_image_Å": 12.4, "means_over_directions_in_r²SCAN": {"optical_permittivity": 4.55, "static_permittivity": 17.6, "mean_longitudinal_optical_phonon_meV": 83}, "masses_of_one_band_and_valley_in_HSE06": {"electron": {"density_of_states": 1.6, "harmonic_mean": 1.3}, "hole": {"density_of_states": 3.1, "harmonic_mean": 2.7}}}, "notes_on_the_results": {"notes_with_values_in_HSE06_unless_they_name_another_method": ["In the search for starts Sr_Hf–W_Hf(-3) had another spin within 0.1 eV, so its spin is undecided.", "In r²SCAN the search's lowest Sr_Hf–W_Hf(-3) had a net spin of 1 μB, but that method's values here are at HSE06's spin.", "At the other charge's structure Sr_Hf–W_Hf(-3) has a lower electronic state than the one whose values are given: by 0.08 eV in HISS (net spin 3 μB).", "In the search for starts this pair at -3 lay above its separated parts at every Fermi level, so there it isn't bound, and would last only while they can't move.", "In r²SCAN the level lies outside the gap, so one of the two charges would give up its carrier to a band."]}, "run_times": ["HSE06 relaxation and search for lower electronic states in our DFT code, 3 runs (144 atoms): 31 to 40 s each on one H100.", "HSE06 in our DFT code: both charges' relaxations, the points of both curves, and the searches for lower electronic states (144 atoms): 342 s on one H100.", "HSE06 relaxation of the perfect supercell, and band edges in the primitive cell, in our DFT code (144 atoms): 19 s on one H200.", "HSE06 electron–phonon couplings with the band edges in our DFT code (144 atoms): 116 s on one H100.", "DD-r²SCAN in our DFT code: both charges' relaxations, the points of both curves, and the searches for lower electronic states (144 atoms): 429 s on one H100.", "DD-r²SCAN relaxation of the perfect supercell, and band edges in the primitive cell, in our DFT code (144 atoms): 17 s on one H200.", "HISS in our DFT code: both charges' relaxations, the points of both curves, and the searches for lower electronic states (144 atoms): 396 s on one H100.", "HISS relaxation of the perfect supercell, and band edges in the primitive cell, in our DFT code (144 atoms): 49 s on one H200.", "r²SCAN in our DFT code: both charges' relaxations, the points of both curves, and the searches for lower electronic states (144 atoms): 1,694 s on 32 vCPUs (Intel Xeon 6975P-C).", "r²SCAN relaxation of the perfect supercell, and band edges in the primitive cell, in our DFT code (144 atoms): 20 s on 32 vCPUs (AMD EPYC)."]}